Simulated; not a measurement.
{"formula": "Sc12Cu6Ga", "space_group": "Im-3", "property": "electric field gradients and quadrupole couplings", "method": {"name": "r²SCAN", "program": "dft", "known_error": "In our tests on 74 crystals, 83 quadrupole couplings of various elements lay typically 10% from the measured ones, and within 25% four times in five, though small ones can be far off."}, "notes": ["The gradients are for atoms at rest. Vzz is the tensor's principal value of largest size. A coupling is the size of eQVzz/h, for the isotope's tabulated quadrupole moment Q (Stone, IAEA, INDC(NDS)-0833, 2021)."], "caution": "Some of these results are doubtful; see the notes after them.", "structure": {"cell": {"a": 9.083}, "sites": [["Sc", "24g", 0, 0.1885, 0.2908], ["Cu", "12e", 0.1304, 0, 0.5], ["Ga", "2a", 0, 0, 0]], "relaxed_in": "r²SCAN", "starting_structure": "a calculated one from the Alexandria database"}, "values": {"sites": {"Sc": {"Vzz_1e21_V_per_m2": -1.65, "asymmetry": 0.26, "isotope": "45Sc", "quadrupole_coupling_size_MHz": 8.77, "highest_NQR_line_MHz": 1.87}, "Cu": {"Vzz_1e21_V_per_m2": 7.67, "asymmetry": 0.97, "Vzz_axis": "along ⟨100⟩", "isotope": "63Cu", "quadrupole_coupling_size_MHz": 40.8, "highest_NQR_line_MHz": 23.4}, "Ga": {"Vzz_1e21_V_per_m2": 0.0}}}, "ground_state": {"method": "r²SCAN", "program": "dft", "energy_above_hull_meV_per_atom": 45, "magnetic_order": "none"}, "notes_on_the_results": {"notes": ["By Löwdin's projections, Cu's d orbitals hold 9.66 electrons, and dxy + dx²−y² − (dxz + dyz)/2 − dz² is +0.02, with z along the axis of Vzz. These counts move charge from anions to cations, so they compare only between sites with like neighbours, and to about 0.03 electron. A positive imbalance makes Vzz more positive, but uneven p orbitals, which aren't counted, often outweigh it.", "At Sc, a coarser mesh of k-points may change the gradient by up to a quarter, or by 0.04 × 10²¹ V/m² where it is small.", "Where the asymmetry is near 1, Vzz's sign and axis say little."]}, "run_times": {"this_property": ["r²SCAN single point with electric field gradients (19 atoms, 8×8×8 k-mesh): 12 s on 16 vCPUs (Intel Xeon).", "r²SCAN single point with electric field gradients (19 atoms, 256 k-points): 60 s on 4 vCPUs (Intel Xeon).", "r²SCAN single point (19 atoms, 256 k-points): 83 s on 4 vCPUs (Intel Xeon).", "Together these used 13 vCPU-minutes."]}}